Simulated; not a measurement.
{"formula": "CuCdAlS3", "space_group": "Cm", "property": "spin–orbit splittings at the band edges", "method": {"name": "r²SCAN with spin–orbit coupling", "program": "dft", "known_error": "In our tests on 11 semiconductors with no atom heavier than tellurium, r²SCAN's split-off energies were typically 5% under the measured ones (in Carrier and Wei, arXiv:cond-mat/0403409), while its gaps are usually too narrow, and its spin splittings have had only one test against measurement (Sakano et al., arXiv:1205.3005)."}, "notes": ["The bands, and so the gap, were made self-consistent with spin–orbit coupling, with no atom moved.", "Coordinates of k are in the reciprocal axes of the conventional cell.", "The remaining notes are on the crystal's structure and ground state.", "r²SCAN puts Cu's and Ag's filled d levels too high, so such a compound's gap is typically 0.6 to 1.1 eV too narrow, and can close."], "values": {"r²SCAN_gap_without_the_coupling_eV": 1.08, "r²SCAN_gap_with_the_coupling_eV": 1.08, "valence_top_at": "near k = (0.68, 0, 0.04)", "conduction_bottom_at": "Γ", "valence_spin_splitting_meV": 2, "conduction_spin_splitting_meV": 0, "conduction_spin_splitting_coefficient_α_eV_Å": "under 0.05"}, "structure": {"cell": {"a": 12.813, "b": 3.835, "c": 5.529, "beta": 115.35}, "sites": [["Cu", "2a", 0, 0, 0], ["Cd", "2a", 0.3313, 0, 0.3164], ["Al", "2a", 0.6576, 0, 0.6324], ["S", "2a", 0.15, 0, 0.8636], ["S", "2a", 0.5086, 0, 0.2318], ["S", "2a", 0.8285, 0, 0.6115]], "relaxed_in": "r²SCAN", "starting_structure": "a calculated one, made by putting other elements into a structure from the Materials Project or the Crystallography Open Database and relaxing it with the learned potential PET-OMat"}, "ground_state": {"method": "r²SCAN", "program": "dft", "energy_above_hull_meV_per_atom": 28, "magnetic_order": "none"}, "notes_on_the_results": {"notes": ["Without the coupling, neither edge is a threefold level that lies clear of the other bands, so no split-off energy is given.", "Spins at the valence edge: the band's two branches lie 1.9 meV apart. The edge lies 0.160 Å⁻¹ from the zone-boundary point k = (1, 0, 0), where time reversal makes them meet, and 2.0 meV higher than the band there. That is more than the splitting, so the edge has been moved by something else, and no Rashba coefficient describes it. Close to that point the band's branches part by 2αk, with α of 0.15 eV Å along [0 1 0] and next to nothing across it, which doesn't count as the edge's.", "Spins at the conduction edge: the band's two branches lie within 1 meV of each other. Near Γ they have no splitting that is linear in k, or one with a coefficient under 0.05 eV Å."]}, "run_times": {"this_property": ["r²SCAN+SOC single point with band energies (6 atoms, 64 k-points, with a search for the band edges): 34 s on 16 vCPUs (AMD EPYC)."]}}